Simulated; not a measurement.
{"formula": "La8GeSb3Te4", "space_group": "R-3m", "property": "relaxed structure and formation energy", "method": {"name": "r²SCAN+rVV10", "program": "dft"}, "notes": ["A learned potential took the relaxation's first steps, and DFT finished it. No distortion of lower symmetry was looked for, except any that an order of spins or orbitals brings, so the crystal may be unstable against one.", "The values with spin–orbit coupling rest on a further run, with no atom moved. All the others leave it out.", "The hull is built from a list of measured and predicted phases of these elements, in the same method. Most of those were relaxed by a learned potential and then loosely by DFT, which in a few left the potential's cell as it was.", "The states at the Fermi level are averaged over about 0.1 eV.", "A label such as La1 counts that element's sites, in the structure's order.", "The formation energy is relative to double hcp La, diamond Ge, rhombohedral Sb and trigonal Te.", "Our list of phases has no other structure of this formula, so none was compared."], "values": {"formation_energy_eV_per_atom": -1.675, "energy_above_hull_meV_per_atom": 5, "cohesive_energy_eV_per_atom": 5.19, "band_gap_eV": 0.0, "states_at_fermi_level_per_eV_per_atom": 0.42, "unenhanced_sommerfeld_coefficient_mJ_per_K2_per_mol_of_atoms": 0.98, "density_g_per_cm3": 6.3, "volume_Å3_per_atom": 33.9, "magnetic_order": "none", "formation_energy_with_spin_orbit_eV_per_atom": -1.674, "band_gap_with_spin_orbit_eV": 0.0, "states_at_fermi_level_with_spin_orbit_per_eV_per_atom": 0.42, "dimensions_of_bonding": 3, "is_polar": false, "nearest_neighbours_Å": {"La–Ge": 3.1, "La–Sb": 3.2, "La–Te": 3.27}, "neighbours": {"La1": "3 Sb at 3.20 Å and 3 Te at 3.27 Å", "La2": "1 Ge at 3.10 Å, 2 Sb at 3.21 Å and 3 Te (2 at 3.27 and 1 at 3.37 Å)", "Ge": "6 La at 3.10 Å [octahedron]", "Sb": "6 La (2 at 3.20 and 4 at 3.21 Å) [octahedron, angles 85 to 95°]", "Te1": "6 La at 3.37 Å [TeLa₆ octahedron]", "Te2": "6 La at 3.27 Å [TeLa₆ octahedron, angles 85 to 95°]"}, "lowest_mixture_of_other_formulas": [{"formula": "La3GeTe2", "space_group": "Fddd", "share_of_atoms": 0.375, "formation_energy_eV_per_atom": -1.658, "structure_is_from": "Alexandria"}, {"formula": "La3Sb2Te", "space_group": "Immm", "share_of_atoms": 0.375, "formation_energy_eV_per_atom": -1.672, "structure_is_from": "Alexandria"}, {"formula": "La2SbTe", "space_group": "R-3m", "share_of_atoms": 0.25, "formation_energy_eV_per_atom": -1.725, "structure_is_by_analogy": true}], "energy_above_that_mixture_meV_per_atom": 5}, "structure": {"cell": {"a": 9.145, "c": 22.468}, "sites": [["La", "6c", 0, 0, 0.2528], ["La", "18h", 0.1613, 0.8387, 0.0782], ["Ge", "3a", 0, 0, 0], ["Sb", "9e", 0.5, 0, 0], ["Te", "3b", 0, 0, 0.5], ["Te", "9d", 0.5, 0, 0.5]], "relaxed_in": "r²SCAN+rVV10", "before_relaxation": {"source": "a calculated one from the Alexandria database", "space_group": "R-3m", "cell": {"a": 9.177, "c": 22.515}, "sites": [["La", "6c", 0, 0, 0.2527], ["La", "18h", 0.1614, 0.8386, 0.0783], ["Ge", "3a", 0, 0, 0], ["Sb", "9e", 0.5, 0, 0], ["Te", "3b", 0, 0, 0.5], ["Te", "9d", 0.5, 0, 0.5]]}}, "notes_on_the_results": {"notes": ["Through its 3 Te, each La shares edges with 3 La, and corners with 9 La (La–Te–La 85 to 180°). That count leaves out Ge and Sb.", "No lower state came from starting with parallel spins."], "on_the_method": {"known_error": "On compounds with a large volume per atom in our tests, it missed measured formation enthalpies by 0.06 eV per atom and volumes by 1.7% on average. Its competing phases and elements may have used any of our builds. Put on one zero, their energies agreed within 0.13 meV per atom in nine of ten, but about one magnetic run in fifty ended in another state."}}, "run_times": {"relaxation_and_ground_state": ["The learned potential PET-MAD, first guess at the structure, which DFT may not use (16 atoms): 8 s on 4 vCPUs (Intel Xeon).", "r²SCAN+rVV10 single point, 2 runs (16 atoms): 21 s (4×4×4 k-mesh, light settings) and 43 s (16 k-points, spin-polarised) on 4 vCPUs (AMD EPYC).", "r²SCAN+rVV10 single point, 3 runs (16 atoms): from 11 s (4×4×4 k-mesh, spin-polarised, light settings) to 19 s (432 k-points) on 16 vCPUs (AMD EPYC), summing to 41 s.", "r²SCAN+rVV10 relaxation (16 atoms, 4×4×4 k-mesh, 4 steps): 14 s on 16 vCPUs (AMD EPYC).", "r²SCAN+rVV10 single point with band energies (16 atoms, 108 k-points, bands at 60 k-points): 26 s on 16 vCPUs (AMD EPYC).", "r²SCAN+rVV10 single point with density of states (16 atoms, 50 k-points, 400-point k-mesh for the density of states): 21 s on 16 vCPUs (AMD EPYC).", "r²SCAN+rVV10+SOC single point with density of states (16 atoms, 50 k-points, 400-point k-mesh for the density of states): 67 s on 16 vCPUs (AMD EPYC).", "Together these used 50 vCPU-minutes."]}}